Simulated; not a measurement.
{"formula": "C3H7NO2", "space_group": "P2_12_12_1", "property": "orbital make-up of the electronic states", "method": {"name": "r²SCAN+rVV10, with Löwdin's projections of the states", "program": "our DFT code", "known_error": "In our tests on 61 crystals, our DFT code and VASP agreed within 0.05 eV on a centre and 1 point on a share nine times in ten, but another choice of orbitals often changes a share by 10 to 60% of itself, and typically moves a centre by 0.1 eV, or by 0.3 for an early metal's d and 0.7 for a metal's p."}, "notes": ["Our DFT code projects the states on free atoms' orbitals, made orthogonal by Löwdin's method, and our own script averages over energy, so counts and shares are approximate.", "A shell's centre is the mean energy of the middle 80% of its filled states, over all its element's atoms, and its marks are the means around their 10% and 90% points. Its count includes its share of the bonds, so a formally empty shell has one too.", "Energies are from the valence-band top, and states are counted down to −12 eV. A shell may have gaps between its marks, so its centre is a mean and needn't be a level. Weight in a distant band can pull a mark far out, and the centre too.", "The shares of the highest filled and the lowest empty state are means over any states that are degenerate with them. Those within 0.3 eV can differ, since a flatter band nearby can outweigh that state.", "The rest of the states lies in shells that aren't named, such as most elements' outer s, or in no orbital, as between the atoms.", "The remaining notes are on the crystal's structure and ground state.", "In a crystal of molecules, the gap in r²SCAN+rVV10 was typically 35 to 45% narrower than by G₀W₀ in our tests."], "caution": "Some of these results are doubtful; see the notes after them.", "structure": {"cell": {"a": 6.135, "b": 7.872, "c": 8.65}, "sites": [["C", "4a", 0.0425, 0.096, 0.0967], ["C", "4a", 0.2341, 0.4677, 0.5746], ["C", "4a", 0.1912, 0.0553, 0.2327], ["H", "4a", 0.0766, 0.3481, 0.396], ["H", "4a", 0.0943, 0.6736, 0.3645], ["H", "4a", 0.0849, 0.889, 0.9497], ["H", "4a", 0.1319, 0.1675, 0.0091], ["H", "4a", 0.1997, 0.5682, 0.6579], ["H", "4a", 0.27, 0.3487, 0.6333], ["H", "4a", 0.1298, 0.4963, 0.0004], ["O", "4a", 0.2414, 0.1814, 0.3173], ["O", "4a", 0.2527, 0.9063, 0.2515], ["N", "4a", 0.0385, 0.4395, 0.4781]], "relaxed_in": "r²SCAN+rVV10", "starting_structure": "a measured one, of the deuterated compound, from the Crystallography Open Database"}, "values": {"filled_shells": {"C 2p": {"electrons_per_atom": 2.6, "centre_eV": -4.96, "lower_mark_eV": -8.1, "upper_mark_eV": -2.6}, "H 1s": {"electrons_per_atom": 0.6, "centre_eV": -5.63, "lower_mark_eV": -10.9, "upper_mark_eV": -3.1}, "O 2p": {"electrons_per_atom": 4.7, "centre_eV": -2.31, "lower_mark_eV": -6.3, "upper_mark_eV": -0.1}, "N 2p": {"electrons_per_atom": 3.6, "centre_eV": -6.61, "lower_mark_eV": -9.8, "upper_mark_eV": -2.9}}, "shares_within_0.3_eV_of_the_valence_band_top_percent": {"O 2p": 87, "C 2p": 8, "N 2p": 2, "H 1s": 1, "the rest": 2}, "shares_within_0.3_eV_of_the_conduction_band_bottom_percent": {"C 2p": 44, "O 2p": 29, "H 1s": 15, "N 2p": 1, "the rest": 12}, "shares_of_the_highest_filled_state_percent": {"O 2p": 90, "C 2p": 7, "N 2p": 1, "H 1s": 1, "the rest": 2}, "shares_of_the_lowest_empty_state_percent": {"C 2p": 46, "O 2p": 32, "H 1s": 14, "the rest": 7}}, "ground_state": {"method": "r²SCAN+rVV10", "program": "our DFT code", "energy_above_hull_meV_per_atom": 116, "magnetic_order": "none"}, "notes_on_the_results": {"notes": ["What a shell has below the lowest energy that is counted, as in the 2s bands of N, O and F, is left out, so its count can be short. That limit may run through a band here, so the marks and centres of H 1s may depend on it.", "The remaining notes are on the crystal's structure and ground state.", "The crystal's relaxation moved far from the starting structure.", "Its volume ends 10% smaller and its cell's a ends 10% shorter than in the measured structure from which it began. The calculation leaves out thermal and zero-point expansion.", "Another structure of this formula, a measured one (COD 4501605) in space group Pna2_1, made of separate C₃H₇O₂N molecules whose atoms are bonded differently, lies 41 meV per atom below the crystal."]}, "run_times": {"this_property": ["Our DFT code, r²SCAN+rVV10 single point with density of states (52 atoms, 48 k-points, 441-point k-mesh for the density of states): 2.0 min on 16 vCPUs (Intel Xeon)."]}}